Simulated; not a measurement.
{"formula": "Cs2NaGeCl5", "space_group": "Cmc2_1", "property": "Bader charges", "method": {"name": "r²SCAN+rVV10, with Bader's analysis of the density", "program": "our DFT code", "known_error": "In our tests on over 100 crystals, our DFT code's and VASP's mean charges of an element differed by 0.01 e in the median, and by about 0.3 e at most, in perchlorates, where our DFT code's match a calculation with all the electrons."}, "notes": ["Sites are numbered by element in the order of the structure's list, and are given only where an element's atoms differ by 0.05 e or more.", "A Bader charge is not an oxidation state: in a salt it's usually smaller, and in an alloy it also counts how the atoms share the space.", "Our own script averages the atoms' charges, and gives any maximum of the density on a bond between two like atoms of a non-metal or metalloid to those atoms.", "The remaining notes are on the crystal's structure and ground state.", "The gap of a halide in r²SCAN+rVV10 is typically 25 to 35% too narrow, by our tests."], "values": {"mean_charges_e": {"Cs": 0.86, "Na": 0.89, "Ge": 1.16, "Cl": -0.75}, "charges_of_unlike_sites_e": {"Cl1": -0.71, "Cl2": -0.7, "Cl3": -0.84, "Cl4": -0.85, "Cl5": -0.68}, "mean_basin_volumes_Å3": {"Cs": 37.7, "Na": 10.6, "Ge": 19.4, "Cl": 34.8}}, "structure": {"cell": {"a": 5.147, "b": 17.669, "c": 12.338}, "sites": [["Cs", "4a", 0, 0.1268, 0], ["Cs", "4a", 0, 0.1164, 0.3638], ["Na", "4a", 0, 0.2123, 0.711], ["Ge", "4a", 0, 0.4386, 0.1391], ["Cl", "4a", 0, 0.0585, 0.6572], ["Cl", "4a", 0, 0.3192, 0.0485], ["Cl", "4a", 0, 0.3087, 0.3247], ["Cl", "4a", 0, 0.36, 0.6863], ["Cl", "4a", 0, 0.498, 0.9661]], "relaxed_in": "r²SCAN+rVV10", "starting_structure": "a calculated one from the Alexandria database"}, "ground_state": {"method": "r²SCAN+rVV10", "program": "our DFT code", "energy_above_hull_meV_per_atom": 67, "magnetic_order": "none"}, "run_times": {"this_property": ["Our DFT code, r²SCAN+rVV10 single point with Bader charges (18 atoms, 96 k-points): 32 s on 16 vCPUs (Intel Xeon)."]}}